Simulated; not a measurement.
{"step": "SiCl* → Cl* + Si*", "covered_by": "N*, 6 in the cell, or 3.9 a nm²", "face": "NbSi₂(10-12)", "about": "Part of a network of reactions for the thermal atomic layer deposition of NbSi2 on itself. The slab was cut from the crystal at rev-vdW-DF2's lattice (a = 4.810, c = 6.607 Å), and is 7.6 Å thick, with its lowest 52% of atoms held and Si outermost. In rev-vdW-DF2 it had the lowest surface energy, by only 1 to 3%, of 24 endings of 6 low-index faces that aren't polar, each in its smallest cell, at chemical potentials midway between those of the film's equilibria with its two neighbouring solids. In rev-vdW-DF2's tests of this slab with Cl, CO and an adatom, a finer k-mesh than the energies' moved an energy of adsorption by up to 0.006 eV (0.5%), a wider cell (where the site was the same) by 0.01 eV (1.0%), and more held layers by 0.03 eV (2.5%), where the percentages are of those energies' mean size.", "method": "Plane-wave PAW DFT in our DFT code. rev-vdW-DF2 made the structures and vibrations, from starts that learned potentials proposed, and r²SCAN+rVV10, optB88-vdW and RPBE are single points on those structures. optB88-vdW is close kin to rev-vdW-DF2, so their agreement shows little. RPBE has no dispersion, so it binds large fragments too weakly, to the slab and to each other. A star marks what is adsorbed. Energies are electronic, with no zero-point energy unless they say so. PET-MAD ran with D3 dispersion. The slab is Nb27Si60, with its lowest 45 atoms held, in a cell of 1.53 nm² by 25 Å, with a dipole correction. Its k-mesh is 2×2 shifted for structures and 3×3 shifted for energies, which are extrapolated from a Gaussian smearing of 0.2 eV. Each energy had a search for lower electronic states. rev-vdW-DF2's also tested for a magnet, and the other methods have spin only where it found one. In a bond or a structure the slab's atoms are marked (s) and the layer's (l), and z is from the slab's highest atom under the layer alone. Atoms count as bonded within 1.22 times the sum of their covalent radii plus 0.1 Å, and hollows of different stacking aren't told apart. Wavenumbers are with the slab held still, so by the reduced mass the stretch of a bond to one of its atoms is too low, by up to about half where that atom is much the lighter. The layer is held still too, so the stretch of a heavy atom's bond to one of its light atoms can be several times too low. The layer's copies are spectators, and whatever the equation names is added to them. Every structure has that same count, which stay whole on the slab but are arranged anew, and its energy is taken against the layer alone, as its own search arranged it, which needn't be the lowest way. What is added can squeeze the spectators into the rest of a small cell, which can cost more than on a wide face at this coverage. Only a metal atom that is added, bare or in a complex, may bond to spectators, and not if one of its ligands is their like. Any other bond to one counts as another species, and so as another step. Whether such a layer would form, or last at a process's temperature, isn't tested here. Each reactant and product is at its lowest found, in a cell of its own with the whole layer.", "the_layer_alone_in_rev-vdW-DF2": {"copies_by_their_bonds": {"N to 2 Nb and 1 Si": 3, "N to 1 Nb and 2 Si": 2, "N to 1 Nb and 3 Si": 1}, "it_rebuilds_the_face": "It moves atoms of the slab by up to about 1.1 Å."}, "search": "The learned potential PET-MAD began 18 scans and 40 guesses with the bonds half made, tried tops in 80 further arrangements of the spectators, and refined the lowest. DFT tried 3 of its lowest paths, and a lower one may exist. Moves between sites, of the spectators too, are taken to be faster than the step.", "known_errors": ["Against 15 barriers of small molecules on Ru, Rh, Ir and NiAl, derived from measurements (three are those of functionals that match molecular beams, one of them RPBE), the mean absolute error was 0.41 eV (46% of the mean size) in rev-vdW-DF2, 0.50 (55%) in r²SCAN+rVV10, 0.35 (39%) in optB88-vdW and 0.16 (18%) in RPBE. On average rev-vdW-DF2 put the 7 from the gas 0.56 eV (77%) too low, the 5 splittings on the surface 0.29 eV (31%) too low and the 3 recombinations 0.28 eV (22%) too high. In rev-vdW-DF2, 29 differences between them of over 0.2 eV (0.87 on average) were 58% off, and 86% had the right sign. So rev-vdW-DF2 missed our pass mark (0.2 eV and 25%, with differences under 50% off and 85% right in sign). RPBE met it. Trends between faces are barely tested. No measured case had a halogen, a precursor or a large ligand, or was on Mo or a silicide.", "That check is of clean faces. Among spectators only two values were checked, water's binding among O on Ru and CO's barrier to burning among O on Rh (with 0.44 of a layer, against the measured 0.5), and the mean absolute error was 0.18 eV (20% of the mean size) in rev-vdW-DF2, 0.33 (37%) in r²SCAN+rVV10, 0.18 (21%) in optB88-vdW and 0.27 (30%) in RPBE. These are too few for a pass.", "A lower arrangement may exist. A fragment that is no step's reactant has seldom had such a start.", "Of 161 random states and tops on covered faces, a search twice as long from another seed found one lower by over 0.1 eV for 29 (18%), by 1.12 eV at most, and only a higher one for 25. It found one for 1 of the 2 that had none.", "In 14 random cases with no spin in the narrower cells, VASP's r²SCAN+rVV10 gave the saddles' heights over their two ends within 0.008 eV of this program's on average (1.0% of their mean size), and 0.04 eV at worst."], "outcome": "The top is a saddle that was converged on DFT's forces, with a negative curvature along its mode. DFT relaxations from its two sides gave the structures before and after it. Those could stop at 0.05 eV/Å, so either may be a shelf and no true minimum.", "top_above_the_reactants_eV": {"covered": {"rev-vdW-DF2": 0.41, "r²SCAN+rVV10": 0.61, "optB88-vdW": 0.41, "RPBE": 0.73, "range": "0.32 eV, 59% of their mean size (0.20 eV without RPBE)"}, "clean": {"rev-vdW-DF2": 0.69, "r²SCAN+rVV10": 0.89, "optB88-vdW": 0.71, "RPBE": 0.83}}, "top_above_the_products_eV": {"covered": {"r²SCAN+rVV10": 0.51, "RPBE": 0.46}, "clean": {"rev-vdW-DF2": 0.79, "r²SCAN+rVV10": 1.0, "optB88-vdW": 0.87, "RPBE": 0.83}}, "reaction_energy_eV": {"covered": {"r²SCAN+rVV10": 0.09, "RPBE": 0.27, "signs": "too near zero to tell"}, "clean": {"rev-vdW-DF2": -0.1, "r²SCAN+rVV10": -0.1, "optB88-vdW": -0.16, "RPBE": 0.0}}, "rise_of_the_top_from_the_clean_face_eV": {"rev-vdW-DF2": -0.05, "r²SCAN+rVV10": -0.13, "optB88-vdW": -0.05, "RPBE": 0.01, "range": "0.14 eV, of values near zero (0.08 eV without RPBE)", "signs": "too near zero to tell"}, "rates": {"about": "By transition-state theory, at kT/h over the highest in free energy of the top and the two sides, with no tunnelling, diffusion or count of equivalent paths. Where two fragments meet, a constant is per site, and is to be multiplied by both coverages. The adsorbate's atoms vibrate harmonically on a rigid slab, with imaginary modes and those under 50 cm⁻¹ raised to that, which understates the entropy of what is loosely bound. They leave out the layer's own vibrations and the entropy of its arrangements.", "°C": [200, 300, 400], "forward": {"rev-vdW-DF2_zero_point_change_to_the_top_eV": -0.02, "rev-vdW-DF2_prefactor_over_the_top_at_300_°C_per_s": "2.3e+12", "log10_rate_constant_per_s": {"rev-vdW-DF2": [8.2, 8.9, 9.4], "r²SCAN+rVV10": [6.1, 7.2, 8.0], "optB88-vdW": [8.3, 9.0, 9.5], "RPBE": [4.8, 6.1, 7.1], "range": [3.5, 2.9, 2.4], "range_without_RPBE": [2.2, 1.8, 1.5]}}, "backward": {"rev-vdW-DF2_zero_point_change_to_the_top_eV": -0.02, "rev-vdW-DF2_prefactor_over_the_top_at_300_°C_per_s": "4.4e+12", "log10_rate_constant_per_s": {"rev-vdW-DF2": [8.5, 9.2, 9.8], "r²SCAN+rVV10": [7.3, 8.3, 8.9], "optB88-vdW": [8.6, 9.3, 9.8], "RPBE": [7.9, 8.7, 9.3], "range": [1.3, 1.0, 0.9], "range_without_RPBE": [1.3, 1.0, 0.9]}}}, "in_rev-vdW-DF2": {"apart": {"SiCl*": "Si to 2 Nb and 3 Si", "Cl*": "Cl to 1 Nb and 1 Si", "Si*": "Si to 2 Nb and 4 Si"}, "along_the_path": {"before": {"eV_against_the_top_on_the_structures_mesh": -0.09, "parting_Si1–Cl2_Å": 2.25, "bonded": "Si to 2 Nb and 3 Si; Cl to 1 Nb"}, "top": {"eV_against_the_top_on_the_structures_mesh": 0.0, "parting_Si1–Cl2_Å": 2.62, "bonded": "Si to 2 Nb and 3 Si; Cl to 1 Nb and 1 Si"}, "after": {"eV_against_the_top_on_the_structures_mesh": -0.05, "parting_Si1–Cl2_Å": 3.03, "bonded": "Si to 2 Nb and 3 Si; Cl to 1 Nb and 1 Si"}}, "at_the_top": {"bonds_to_the_slab_Å": {"Si1–Si(s)": [2.47, 2.47, 2.89], "Si1–Nb(s)": [2.69, 2.73], "Cl2–Si(s)": [2.59], "Cl2–Nb(s)": [2.64]}, "own_bonds_Å": {"Si1–Cl2": 2.62}, "bader_charge_e": -0.54, "bader_charges_e": {"Si1": 0.06, "Cl2": -0.6}, "work_function_eV": {"the_layer_alone": 4.83, "with_it": 4.88}, "wavenumbers_cm-1": "72i 115 164 173 210 240", "to_the_nearest_spectators_Å": ["Cl2–N(l) 4.27", "Si1–N(l) 4.84", "Si1–N(l) 4.87"], "structure_Å": "Si1 0.00 0.00 0.44; Cl2 2.39 -0.43 1.41; Si(s) -0.36 -0.68 -2.35; Nb(s) 0.41 1.81 -1.51; Nb(s) 1.94 -1.18 -1.08; Si(s) -1.94 0.75 -0.90; Si(s) -0.49 -2.29 -0.34; Si(s) 2.76 1.39 -0.39; N(l) 5.54 -2.76 -0.28; N(l) -4.52 -1.48 -0.46; N(l) -4.04 2.64 -0.22"}}, "notes_on_the_results": {"doubts": ["SiCl*, with the layer, moves an atom of the slab by about 1.05 Å, so it doesn't simply lie on the face as that was cut.", "Cl*, with the layer, moves an atom of the slab by about 1.0 Å, so it doesn't simply lie on the face as that was cut.", "Si*, with the layer, moves an atom of the slab by about 0.98 Å, so it doesn't simply lie on the face as that was cut.", "The top, with the layer, moves an atom of the slab by about 1.01 Å, so it doesn't simply lie on the face as that was cut."]}, "run_times": ["a search for a fragment's layers with the learned potential PET-MAD (111 atoms): 4,624 s on 16 vCPUs (AMD EPYC).", "anneals by molecular dynamics, and relaxations with a learned potential, and not DFT (93 atoms): 80 s on one shared H100.", "relaxations with a learned potential, and not DFT (93 atoms): 2 s on one shared H100.", "rev-vdW-DF2 relaxation of a slab in our DFT code, 5 runs (93 atoms): 64 to 173 s each on 16 vCPUs (AMD EPYC).", "rev-vdW-DF2 single point on a slab in our DFT code, with a search for lower electronic states, 4 runs (93 to 95 atoms): 24 to 310 s each on 16 vCPUs (AMD EPYC, Intel Xeon).", "a search for a fragment's poses with the learned potential PET-MAD (89 atoms): 187 s on 16 vCPUs (AMD EPYC).", "a search for a step's saddles with the learned potential PET-MAD, 2 runs (89 to 95 atoms): 518 to 763 s each on 16 vCPUs (AMD EPYC, Intel Xeon).", "a search for a fragment's poses among spectators with the learned potential PET-MAD (95 atoms): 467 s on 16 vCPUs (AMD EPYC).", "rev-vdW-DF2 search for a saddle and its ends in our DFT code, with the learned potential PET-MAD choosing the steps (95 atoms): 667 s on 16 vCPUs (AMD EPYC).", "r²SCAN+rVV10 single point on a slab in our DFT code, with a search for lower electronic states, 2 runs (93 to 95 atoms): 118 to 477 s each on 16 vCPUs (AMD EPYC, Intel Xeon).", "optB88-vdW single point on a slab in our DFT code, with a search for lower electronic states, 2 runs (93 to 95 atoms): 43 to 80 s each on 16 vCPUs (AMD EPYC, Intel Xeon).", "RPBE single point on a slab in our DFT code, with a search for lower electronic states, 2 runs (93 to 95 atoms): 51 to 82 s each on 16 vCPUs (AMD EPYC, Intel Xeon).", "rev-vdW-DF2 force constants of an adsorbate by finite differences in our DFT code (95 atoms): 142 s on 16 vCPUs (AMD EPYC)."]}